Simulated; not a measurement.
{"formula": "SrMgAu", "space_group": "P-62m", "property": "relaxed structure and formation energy", "method": {"name": "r²SCAN", "program": "our DFT code", "known_error": "On alloys and other crystals with few anions or none in our tests, it missed measured formation enthalpies by 0.05 eV per atom and volumes by 1.5% on average. Its competing phases and elements may have used any of our builds. Put on one zero, their energies agreed within 0.13 meV per atom in nine of ten, but about one magnetic run in fifty ended in another state."}, "notes": ["A learned potential took the relaxation's first steps, and DFT finished it. No distortion of lower symmetry was looked for, except any that an order of spins or orbitals brings, so the crystal may be unstable against one.", "The values with spin–orbit coupling rest on a further run, with no atom moved. All the others leave it out. In our tests on six compounds, our DFT code and VASP differed by 0.01 eV per atom on average in the coupling's effect on the formation energy.", "The hull is built from a list of measured and predicted phases of these elements, in the same method. Most of those were relaxed by a learned potential and then loosely by DFT, which in a few left the potential's cell as it was.", "In our tests the cohesive energies of 22 transition metals missed by 0.4 eV per atom on average, and a compound carries its elements' errors in proportion.", "The states at the Fermi level are averaged over about 0.1 eV.", "A label such as Au1 counts that element's sites, in the structure's order.", "The formation energy is relative to fcc Sr (ferromagnetic in r²SCAN, unlike the real metal; the moments lower that metal by about 8 meV per Sr atom), hcp Mg and fcc Au."], "structure": {"cell": {"a": 7.876, "c": 4.431}, "sites": [["Sr", "3f", 0.4129, 0, 0], ["Mg", "3g", 0.7662, 0, 0.5], ["Au", "1a", 0, 0, 0], ["Au", "2d", "1/3", "2/3", 0.5]], "relaxed_in": "r²SCAN", "before_relaxation": {"source": "a calculated one from the Alexandria database", "space_group": "P-62m", "cell": {"a": 7.847, "c": 4.552}, "sites": [["Sr", "3f", 0.4124, 0, 0], ["Mg", "3g", 0.7655, 0, 0.5], ["Au", "1a", 0, 0, 0], ["Au", "2d", "1/3", "2/3", 0.5]]}}, "values": {"formation_energy_eV_per_atom": -0.614, "energy_above_hull_meV_per_atom": 17, "cohesive_energy_eV_per_atom": 2.92, "band_gap_eV": 0.0, "states_at_fermi_level_per_eV_per_atom": 0.62, "unenhanced_sommerfeld_coefficient_mJ_per_K2_per_mol_of_atoms": 1.46, "density_g_per_cm3": 6.46, "volume_Å3_per_atom": 26.45, "magnetic_order": "none", "formation_energy_with_spin_orbit_eV_per_atom": -0.625, "band_gap_with_spin_orbit_eV": 0.0, "states_at_fermi_level_with_spin_orbit_per_eV_per_atom": 0.63, "dimensions_of_bonding": 3, "is_polar": false, "nearest_neighbours_Å": {"Mg–Au": 2.88, "Sr–Au": 3.25}, "neighbours": {"Sr": "5 Au at 3.25 Å and 6 Mg (2 at 3.56 and 4 at 3.59 Å)", "Mg": "4 Au (2 at 2.88 and 2 at 3.09 Å), 2 Mg at 3.19 Å and 6 Sr (2 at 3.56 and 4 at 3.59 Å)", "Au1": "6 Mg at 2.88 Å and 3 Sr at 3.25 Å", "Au2": "3 Mg at 3.09 Å and 6 Sr at 3.25 Å"}, "lowest_mixture_of_other_formulas": [{"formula": "SrMg2Au", "space_group": "Cmcm", "share_of_atoms": 0.667, "formation_energy_eV_per_atom": -0.503, "structure_is_from": "OQMD"}, {"formula": "SrAu", "space_group": "P2_1/m", "share_of_atoms": 0.333, "formation_energy_eV_per_atom": -0.822, "structure_is_from": "the Materials Project"}], "energy_above_that_mixture_meV_per_atom": -5}, "notes_on_the_results": {"notes": ["The crystal lies 17 meV per atom above another structure of this formula, one from OQMD in space group Pnma. That structure has a formation energy of −0.631 eV per atom and 26.2 Å³ per atom, and is listed with 12 atoms in its primitive cell. On its own mesh of k-points, that structure's gap is zero in r²SCAN.", "No lower state came from starting with parallel spins. The first, coarse run had moments, which died in the relaxation."]}, "run_times": {"relaxation_and_ground_state": ["The learned potential PET-MAD, first guess at the structure, which DFT may not use (9 atoms): 15 s on 4 vCPUs (Intel Xeon).", "Our DFT code, r²SCAN single point, 5 runs (9 atoms): from 13 s (200 k-points, light settings) to 51 s (200 k-points, spin-polarised, light settings) on 4 vCPUs (Intel Xeon), summing to 2.7 min.", "Our DFT code, r²SCAN relaxation, 2 runs (9 atoms, 4 steps): 14 s (225 k-points, spin-polarised) and 21 s (539 k-points) on 16 vCPUs (Intel Xeon).", "Our DFT code, r²SCAN single point with band energies (9 atoms, 225 k-points, bands at 116 k-points): 28 s on 16 vCPUs (Intel Xeon).", "Our DFT code, r²SCAN single point with density of states (9 atoms, 112 k-points, 896-point k-mesh for the density of states): 26 s on 4 vCPUs (Intel Xeon).", "Our DFT code, r²SCAN+SOC single point with density of states (9 atoms, 112 k-points, 896-point k-mesh for the density of states): 29 s on 16 vCPUs (Intel Xeon).", "Together these used 38 vCPU-minutes."]}}